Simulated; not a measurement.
{"formula": "SrCa2CoF8", "space_group": "P2/m", "property": "effective masses", "method": {"name": "r²SCAN+U without spin–orbit coupling or phonons, as the bare bands' conductivity masses, averaged over each edge's carriers at 300 K", "program": "The DFT code and BoltzTraP2 26.3.1"}, "notes": ["A carrier's mass is the harmonic mean over directions.", "The distance to the next band is the least at one k-point, among the states within 0.1 eV of the edge.", "The moments are held in their order, which a real crystal may have lost at 300 K. Another order, even of nearly the same energy, can halve or double a heavy mass.", "Values are capped at 50 mₑ. A heavier mass is only rough, and the interpolation's noise can make it far too light.", "These masses can depend strongly on the U, and with the same U two codes differed by a quarter in one of our tests. Real carriers in such a crystal may hop as small polarons, which are left out.", "The remaining notes are on the crystal's structure and ground state.", "In our tests on five chlorides and bromides, the gap in r²SCAN with a U was up to 1.5 eV too narrow. We have tested no fluoride, whose gap may be several eV too narrow.", "r²SCAN+U can choose the wrong magnetic order, or give one to a crystal that really has none."], "caution": "Some of these results are doubtful; see the notes after them.", "values": {"electron_mass_mₑ": "over 50", "electron_masses_by_direction_mₑ": {"at 20° from [10−1]": "over 50", "along [101]": "over 50", "along b": "over 50"}, "electron_density_of_states_mass_mₑ": 28, "effective_density_of_conduction_states_at_300_K_per_cm3": 3.7e+21, "distance_to_the_next_conduction_band_of_its_spin_eV": 0.29, "hole_mass_mₑ": "over 50", "hole_masses_by_direction_mₑ": {"at 4° from [101]": "over 50", "along b": "over 50", "at 15° from [10−1]": "over 50"}, "hole_density_of_states_mass_mₑ": 28, "effective_density_of_valence_states_at_300_K_per_cm3": 3.7e+21, "distance_to_the_next_valence_band_of_its_spin_eV": 0.02}, "structure": {"cell": {"a": 3.9, "b": 7.576, "c": 5.41, "beta": 92.22}, "sites": [["Sr", "1a", 0, 0, 0], ["Ca", "2l", 0.5, 0.2643, 0.5], ["Co", "1b", 0, 0.5, 0], ["F", "2m", 0.4934, 0, 0.7338], ["F", "2n", 0.4688, 0.5, 0.2313], ["F", "4o", 0.0163, 0.2749, 0.7527]], "relaxed_in": "r²SCAN+U (U = 2.3 eV on Co)", "starting_structure": "a calculated one from the Alexandria database"}, "ground_state": {"method": "r²SCAN+U", "program": "dft", "energy_above_hull_meV_per_atom": 53, "magnetic_order": "antiferromagnetic"}, "notes_on_the_results": {"notes": ["Electrons: 100 mₑ at 20° from [10−1], 410 along [101] and 17000 along b, with a harmonic mean of 240. Their density-of-states mass, with all bands and valleys, is 28.1 mₑ. At the edge's own wavevector, the next band of its spin lies 0.32 eV higher. Among the states within 0.1 eV of the edge, that vertical distance falls to about 0.29 eV.", "Holes: 130 mₑ at 4° from [101], 370 along b and 480 at 15° from [10−1], with a harmonic mean of 240. Their density-of-states mass, with all bands and valleys, is 28.0 mₑ. At the edge's own wavevector, the next band of its spin lies 0.07 eV lower. Among the states within 0.1 eV of the edge, that vertical distance falls to about 0.02 eV.", "The magnetic cell is twice as large as the crystal's primitive cell. That folds the bands, so the next band can be the same one, brought from another wavevector."], "on_the_method": {"known_error": "We have no test on magnets or on bands as narrow as its electrons' and holes', whose masses depend strongly on the functional and the U, and whose real carriers often hop as small polarons."}}, "run_times": {"this_property": ["r²SCAN+U single point with band energies, 5 runs (24 atoms, 120 k-points, spin-polarised): from 19 s (bands at 1 k-point) to 2.0 min (bands at 320 k-points) on 16 vCPUs (AMD EPYC), summing to 5.2 min.", "BoltzTraP2, band interpolation and Boltzmann transport (24 atoms, 10 bands, 56 irreducible k-points): 6 s on 4 vCPUs (Intel Xeon).", "Together these used 84 vCPU-minutes."]}}